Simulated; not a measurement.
{"formula": "Cu3N", "space_group": "Pm-3m", "property": "barrier to an ion's migration", "of": {"ion": "Cu", "charge": 1, "mechanism": "vacancy", "path": "the easiest"}, "method": {"name": "HSE06 in a supercell, on paths from nudged elastic bands in the learned potential PET-MAD", "program": "The DFT code, with UPET 0.3.1 and ASE 3.30 for the paths", "known_error": "In our tests on 21 barriers of charged defects in insulators, nearly all of them vacancies, HSE06 missed the measured one by 0.16 eV on average and was too low in 17, where r²SCAN missed by 0.13 eV."}, "notes": ["The barrier is the least energy, above the lowest form of one isolated vacancy, at which the hops that were found join into an endless path. The energy to make the vacancy, its binding to other defects, and zero-point motion are left out.", "The supercell has 64 atoms and repeats every 10.7 Å, with the crystal's lattice held. The vacancy is made by removing Cu⁺, against a uniform background charge, so no polaron goes with it. The lattice is r²SCAN's, and HSE06's own could give another barrier. The potential has no notion of charge, so its own energies may be those of another charge.", "The potential's own figures and the size corrections come from structures that the learned potential PET-MAD relaxed and DFT didn't. The potential was trained on r²SCAN, and has no notion of charge.", "Each energy has its own size correction, for the strain between the defect and its periodic copies, which the potential finds in a cell of 256 atoms.", "HSE06 samples the supercell's whole zone with a mesh of 8 k-points.", "The search follows a limited number of forms and hops, and can miss a lower path.", "Fixed settings of the search for hops, unless a run says otherwise: BFGS relaxes the defect's forms to 0.015 eV/Å or for 150 steps, whichever comes first. Each hop is first relaxed halfway along, in up to 5 of the roomiest ways past the atoms in between. Only hops that may bear on a barrier, and a few more, get a band, by one of those ways. Another way gets one only if its middle lies below that band's top, so a lower way can be missed. A band starts with 5 to 9 images between its ends, and has springs of 1 eV/Å² and the improved tangent. FIRE moves it to 0.3 eV/Å or for 25 steps, and then, with its top image climbing and looser limits for the others, to 0.04 eV/Å or for 80 steps. A band that passes a resting place is split there. A top image that hasn't settled is then moved on its own, by BFGS. A hop is given up if its ends relax to other places, if over 0.12 eV/Å is left on its top image, or if an atom jumps over 2.2 Å between images. In a larger cell BFGS relaxes each form and saddle to 0.01 eV/Å or for 110 steps, with a saddle kept from moving along its unstable mode, or along its band if none is found. It counts as lost there if its fastest atom's distance to one of its 4 nearest neighbours changes by over 0.3 Å. Any band still running 120 minutes into the search is stopped, and so is any relaxation at 180 minutes.", "Fixed settings of the denser bands in PET-MAD: up to 12 hops that still have no saddle, and may decide the easiest path or the barrier that was asked for, get such bands from two starts, and keep the lower. Those have 7 to 35 images between their ends, whatever number the run has set, and springs of 5 eV/Å². FIRE moves them whole for up to 250 steps, and only then do their top images climb, by BFGS. They are given up 220 minutes into the search, and in this potential the search's other two limits on time are 180 minutes longer than usual.", "Fixed settings of DFT's correction of a hop: it takes up to 10 quasi-Newton steps, which start from the potential's force constants and move no atom over 0.2 Å. They end once the next is predicted to change the energy by under 0.02 eV, or 0.06 after the last that is allowed, and that change is added. A saddle whose first forces reach 0.15 eV/Å (rms) is also tested by a step off it, if any step is left. HSE06 takes its own such steps after the semilocal functional's, from that one's geometry and force constants wherever it has settled the cell."], "caution": "The crystal's structure or ground state is in some doubt; see the notes after the results.", "structure": {"cell": {"a": 3.788}, "sites": [["Cu", "3c", 0, 0.5, 0.5], ["N", "1b", 0.5, 0.5, 0.5]], "relaxed_in": "r²SCAN", "starting_structure": "a measured one from the Crystallography Open Database"}, "values": {"barrier_eV": 0.69, "path_crosses_the_crystal": "in all three directions", "hops_calculated_in_DFT": [{"between": "two Cu sites", "length_Å": 2.68, "direction": "along ⟨110⟩", "saddle_above_the_lowest_form_eV": 0.69}], "neighbours_of_the_moving_ion": {"at_the_limiting_saddle": "1 N at 1.91 Å and 4 Cu at 2.51 to 2.63 Å", "nearest_other_atom_there": "N at 2.80 Å", "nearest_N_there_had_they_not_moved": "1.86 Å", "nearest_N_when_it_is_on_its_lattice_site": "2 at 1.89 Å"}, "size_correction_in_the_barrier_eV": 0.0, "by_the_learned_potential_alone": {"barrier_eV": 0.58, "energies_along_the_limiting_hop_without_size_correction_eV": [0.0, 0.17, 0.5, 0.58, 0.5, 0.17, 0.0], "limiting_hop_bows_by_Å": 0.5}}, "ground_state": {"method": "r²SCAN", "program": "dft", "energy_above_hull_meV_per_atom": 242, "magnetic_order": "none"}, "notes_on_the_results": {"notes": ["For the vacancy, DFT's energy is that of a structure which the potential relaxed and DFT didn't, since DFT's forces on it were already small.", "For comparison, r²SCAN by the DFT code puts the limiting saddle 0.58 eV above the same form of the vacancy, with the same correction for the cell's size, where HSE06 has 0.69. r²SCAN's forces were already small for the vacancy and the saddle, which it left as the potential had relaxed them.", "On the vacancy as the potential had relaxed it, HSE06 found forces of 0.05 eV/Å (rms), for which the change from relaxing, under 0.02 eV, was only estimated. On the saddle as the potential had relaxed it, HSE06 found forces of 0.09 eV/Å (rms), and took 1 step, which moved atoms by up to 0.08 Å.", "Of 3 candidate hops, the potential has a finished band for 2. With no correction for the cell's size, it has the limiting hop's top at 0.58 eV. The lowest hop that this calculation left to the potential is one of 3.79 Å along ⟨100⟩, with its top at 0.96 eV. Those with no finished band include one of 3.79 Å along ⟨100⟩, whose roughly relaxed middle lies at 3.10 eV.", "In the supercell the potential has 0.58 eV for the saddle that limits its own easiest path, and on the same structures, with no atom moved, a second potential, PET-OMat, has 0.49 eV.", "The remaining notes are on the crystal's structure and ground state.", "Learned potentials relaxed some other structures of this formula and put them higher, and DFT didn't calculate them, so one may still be lower.", "In r²SCAN, a gap as narrow as this crystal's is often half the real one, or less."]}, "run_times": {"this_property": ["HSE06 single point (4 atoms, 128 k-points): 6 s on 16 vCPUs (AMD EPYC).", "HSE06 single point, 3 runs (63 atoms, 2×2×2 k-mesh, charged cell): 62 to 69 s each on 32 vCPUs (AMD EPYC), summing to 3.3 min.", "r²SCAN single point, 3 runs: from 5 s (4 atoms, 128 k-points) to 60 s (63 atoms, 2×2×2 k-mesh, charged cell) on 4 vCPUs (AMD EPYC), summing to 1.7 min.", "The learned potential PET-MAD, relaxations and nudged elastic bands for a vacancy's hops, then single points of the smaller cell in PET-OMat (63 atoms, at least 2 paths, minima and saddles relaxed again with 255 atoms): 8.8 min on 16 vCPUs (AMD EPYC).", "The learned potential PET-MAD, finite-difference Hessian to precondition DFT's steps, 2 runs (63 atoms): 63 s each on 4 vCPUs (AMD EPYC).", "Together these used 4.4 vCPU-hours."]}}